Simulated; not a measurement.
{"formula": "La2Si2O7", "space_group": "P2_1/c", "property": "barrier to an ion's migration", "of": {"ion": "La", "charge": 3, "mechanism": "vacancy", "path": "the easiest"}, "method": {"name": "r²SCAN in a supercell, on paths from nudged elastic bands in the learned potential PET-MAD", "program": "The DFT code, with UPET 0.3.1 and ASE 3.30 for the paths"}, "notes": ["The barrier is the least energy, above the lowest form of one isolated vacancy, at which the hops that were found join into an endless path. The energy to make the vacancy, its binding to other defects, and zero-point motion are left out.", "The supercell has 88 atoms and repeats every 10.3 Å, with the crystal's lattice held. The vacancy is made by removing La³⁺, against a uniform background charge, so no polaron goes with it. A real vacancy may take a lower charge than that.", "The potential's own figures and the size corrections come from structures that the learned potential PET-MAD relaxed and DFT didn't. The potential was trained on r²SCAN, and has no notion of charge.", "Each energy has its own size correction, for the strain between the defect and its periodic copies, which the potential finds in a cell of 264 atoms. By a sum over point charges, the charge's interaction with its copies makes the barrier too high by about 1.4 eV divided by the static permittivity, which wasn't calculated.", "An element's sites are numbered in the order in which the structure lists them.", "The search follows a limited number of forms and hops, and can miss a lower path.", "Fixed settings of the search for hops, unless a run says otherwise: BFGS relaxes the defect's forms to 0.015 eV/Å or for 150 steps, whichever comes first. Each hop is first relaxed halfway along, in up to 5 of the roomiest ways past the atoms in between. Only hops that may bear on a barrier, and a few more, get a band, by one of those ways. Another way gets one only if its middle lies below that band's top, so a lower way can be missed. A band starts with 5 to 9 images between its ends, and has springs of 1 eV/Å² and the improved tangent. FIRE moves it to 0.3 eV/Å or for 25 steps, and then, with its top image climbing and looser limits for the others, to 0.04 eV/Å or for 80 steps. A band that passes a resting place is split there. A top image that hasn't settled is then moved on its own, by BFGS. A hop is given up if its ends relax to other places, if over 0.12 eV/Å is left on its top image, or if an atom jumps over 2.2 Å between images. In a larger cell BFGS relaxes each form and saddle to 0.01 eV/Å or for 110 steps, with a saddle kept from moving along its band. Any band still running 120 minutes into the search is stopped, and so is any relaxation at 180 minutes.", "Fixed settings of DFT's correction of a hop: it takes up to 10 quasi-Newton steps, which start from the potential's force constants and move no atom over 0.2 Å. They end once the next is predicted to change the energy by under 0.02 eV, or 0.06 after the last that is allowed, and that change is added. A saddle whose first forces reach 0.15 eV/Å (rms) is also tested by a step off it, if any step is left.", "The remaining notes are on the crystal's structure and ground state.", "The gap in r²SCAN is typically 20 to 30% too narrow, by our tests."], "caution": "The crystal's structure or ground state is in some doubt; see the notes after the results.", "structure": {"cell": {"a": 5.444, "b": 8.794, "c": 14.23, "beta": 112.09}, "sites": [["La", "4e", 0.0201, 0.189, 0.2673], ["La", "4e", 0.346, 0.1097, 0.5891], ["Si", "4e", 0.2945, 0.7431, 0.028], ["Si", "4e", 0.4113, 0.5094, 0.6795], ["O", "4e", 0.0754, 0.6529, 0.0598], ["O", "4e", 0.2277, 0.7339, 0.9077], ["O", "4e", 0.2462, 0.5856, 0.7417], ["O", "4e", 0.2738, 0.035, 0.7538], ["O", "4e", 0.3345, 0.1683, 0.1734], ["O", "4e", 0.3315, 0.5821, 0.5668], ["O", "4e", 0.4294, 0.1445, 0.4208]], "relaxed_in": "r²SCAN", "starting_structure": "a calculated one from the Materials Project"}, "values": {"barrier_eV": 2.31, "path_crosses_the_crystal": "along a", "hops_calculated_in_DFT": [{"between": "La2 and La1", "length_Å": 4.01, "saddle_above_the_lowest_form_eV": 2.02}, {"between": "La2 and La1", "length_Å": 4.0, "saddle_above_the_lowest_form_eV": 2.31}, {"between": "La2 and La2", "length_Å": 4.14, "saddle_above_the_lowest_form_eV": 2.63}, {"between": "La2 and La2", "length_Å": 4.02, "saddle_above_the_lowest_form_eV": 2.65}], "neighbours_of_the_moving_ion": {"at_the_limiting_saddle": "4 O at 2.20 to 2.46 Å, 1 more O at 2.92 Å and 3 Si at 2.94 to 3.35 Å", "nearest_other_atom_there": "O at 3.47 Å", "nearest_O_there_had_they_not_moved": "1.64 to 2.80 Å", "nearest_O_when_it_is_on_its_lattice_site": "8 at 2.43 to 2.83 Å"}, "size_correction_in_the_barrier_eV": -0.29, "by_the_learned_potential_alone": {"barrier_eV": 2.32, "energies_along_the_limiting_hop_without_size_correction_eV": [0.0, 0.34, 1.21, 2.15, 2.61, 2.37, 1.66, 1.06, 0.85], "limiting_hop_bows_by_Å": 0.4}}, "ground_state": {"method": "r²SCAN", "program": "dft", "energy_above_hull_meV_per_atom": 5, "magnetic_order": "none"}, "notes_on_the_results": {"notes": ["As the potential relaxes it, without DFT, the vacancy is lowest at La2. It is 0.81 eV higher at La1.", "On the potential's vacancy and saddle, r²SCAN found forces of 0.26 eV/Å (rms). Relaxing them in r²SCAN moved atoms by up to 0.16 Å. That took 1 step for the vacancy and 1 step for the saddle.", "Of 11 candidate hops, the potential has a finished band for 8. With no correction for the cell's size, it has the limiting hop's top at 2.61 eV. The lowest hops that this calculation left to the potential are one from La2 to La1, of 4.26 Å, with its top at 2.78 eV; one from La2 to La1, of 4.30 Å, at 2.94 eV; one from La2 to La1, of 4.20 Å, at 3.28 eV.", "Joining hops into one network in all three directions takes 2.71 eV, by a calculation that rests partly on structures which only the potential relaxed.", "In the supercell the potential has 2.61 eV for the saddle that limits its own easiest path, and on the same structures, with no atom moved, a second potential, PET-OMat, has 2.53 eV.", "The remaining notes are on the crystal's structure and ground state.", "The crystal lies 5 meV per atom above another structure of this formula, in space group P4_1."]}, "run_times": {"this_property": ["The learned potential PET-MAD, relaxations and nudged elastic bands for a vacancy's hops, then single points of the smaller cell in PET-OMat (87 atoms, at least 8 paths, minima and saddles relaxed again with 263 atoms): 28 min on 16 vCPUs (AMD EPYC).", "The learned potential PET-MAD, finite-difference Hessian to precondition DFT's steps, 5 runs (87 atoms): 84 to 93 s each on 4 vCPUs (AMD EPYC), summing to 7.4 min.", "r²SCAN single point, 14 runs (87 atoms, 1 k-point, charged cell): 22 to 29 s each on 4 vCPUs (AMD EPYC), summing to 6.2 min.", "Together these used 8.4 vCPU-hours."]}}